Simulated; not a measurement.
{"formula": "BaBi(PO4)2", "space_group": "P-3", "property": "magnetic ground state among collinear orders", "method": {"name": "r²SCAN", "program": "dft", "known_error": "On insulators without a U in our tests, it told rightly whether a magnet has a net moment or is an antiferromagnet in 124 of 135, missed measured ordered moments by 0.4 μB on average, and gave an order to 9 of 22 that really have none. Its competing phases and elements may have used any of our builds. Put on one zero, their energies agreed within 0.13 meV per atom in nine of ten, but about one magnetic run in fifty ended in another state."}, "notes": ["The moments are spins alone, and a site's is that within a sphere whose radius is about 0.4 of its atom's shortest bond.", "A label such as O1 counts that element's sites, in the structure's order.", "The values leave out spin–orbit coupling."], "caution": "Some of these results are doubtful; see the notes after them.", "values": {"magnetic_order": "antiferromagnetic", "kind_of_order_is_decided_in_this_method": true, "net_moment_μB_per_formula_unit": 0.0, "site_moments_μB": {"Bi": [0.11, -0.11], "O1": [0.05, -0.05], "O2": [0.09, -0.09]}, "list_of_orders": [{"order": "the ground state's order (spins opposed in none of the O2–O2 pairs at 2.54 Å, all at 5.40 Å and 1/3 at 5.43 Å)", "energy_meV_per_magnetic_atom": -0.2}, {"order": "parallel spins", "energy_meV_per_magnetic_atom": 0}, {"order": "spins opposed in 2/3 of the O2–O2 pairs at 2.54 Å, none at 5.40 Å and 2/3 at 5.43 Å", "energy_meV_per_magnetic_atom": 0.6}, {"order": "spins opposed in 2/3 of the O2–O2 pairs at 2.54 Å, all at 5.40 Å and 5/9 at 5.43 Å", "energy_meV_per_magnetic_atom": 0.8}]}, "structure": {"cell": {"a": 5.018, "c": 8.074}, "sites": [["Ba", "1a", 0, 0, 0], ["Bi", "1b", 0, 0, 0.5], ["P", "2d", "1/3", "2/3", 0.2559], ["O", "2d", "1/3", "2/3", 0.0682], ["O", "6g", 0.056, 0.3611, 0.3176]], "relaxed_in": "r²SCAN", "starting_structure": "a calculated one from the Alexandria database"}, "ground_state": {"method": "r²SCAN", "program": "dft", "energy_above_hull_meV_per_atom": 92}, "notes_on_the_results": {"notes": ["By their coarse meshes of k-points, the list's energies can be several meV off.", "Spins are parallel out to 5.12 Å, and opposed in all of the O2–O2 pairs at 5.40 Å and in 1/3 at 5.43 Å. Each spin is spread over several atoms or lies between them. The spin density's absolute value adds up to 1.12 μB per formula unit, and the moments within atomic spheres, without their signs, to 0.79. The state that counts as parallel spins has a net moment of 1.00 μB per formula unit.", "This is the lowest state found from eight collinear starts. The list's distances and energies, per magnetic atom, are from rougher runs with fewer k-points, on the structure relaxed from parallel spins. With the full k-points, and relaxed only where that promised a gain, this state lies 0.1 meV per magnetic atom below parallel spins. Relaxing this order promised next to no gain, so its structure is the one to which the parallel start relaxed. The list leaves out the starts that lost their opposed spins, or that were compared only on other k-points. The atoms that count as magnetic here are all of the Bi and 3/4 of the O.", "In r²SCAN, a gap as narrow as this crystal's is often half the real one, or less.", "By the formula's charges, its Bi has a partly filled s shell, so in the real crystal those ions may split into two valences, and have no moments. In our tests the lowest forms of BaBiO₃, SrBiO₃ and BiO₂ had two Bi sites and no moments."]}}